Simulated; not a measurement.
{"formula": "NaSbS2", "space_group": "C2/c", "property": "point defect", "of": {"defect": "S vacancy"}, "method": {"name": "r²SCAN supercell at one k-point, searched from several starting structures in PBEsol, corrected for its size, and set against HSE06's band edges", "program": "VASP 6.6.1, with our DFT code for the band edges and the permittivity, and pydefect 0.10.1 for the correction", "known_error": "Seven anion vacancies' levels were 0.6 eV from measured ones on average; formation energies were 0.5 eV off for Schottky and Frenkel pairs, nearly all in halides, and a like calculation of neutral oxygen vacancies was 0.8 eV off."}, "notes": ["The remaining notes are on the crystal's structure and ground state.", "The gap in r²SCAN is typically 20 to 30% too narrow, by our tests."], "caution": "Some of these results are doubtful; see the notes after them.", "values": {"host_band_gap_eV": 1.57, "stable_charges": null, "transition_levels": [{"charges": "+2/0", "above_valence_band_eV": 0.31, "below_conduction_band_eV": 1.26}], "formation_energy_with_fermi_level_at_valence_band_top_eV": {"+2": 0.2, "+1": 0.54, "0": 0.83}, "formation_energy_with_fermi_level_in_mid_gap_eV": 0.83, "growth_for_these_energies": {"favours_the_defect": "most", "chemical_potentials_from_elements_at_0_K_eV": {"S": -0.78}, "in_equilibrium_with": ["elemental Sb", "solid Na₃SbS₃ (structure by analogy)"]}, "opposite_growth": {"chemical_potentials_from_elements_at_0_K_eV": {"S": 0.0}, "in_equilibrium_with": ["elemental S"], "adds_to_formation_energy_eV": 0.78}, "capture_of_a_carrier": {"charge_before": 2, "captures": "electron", "zero_phonon_line_eV": 1.24, "relaxation_energy_eV": 0.49, "mean_phonon_energy_meV": 15, "huang_rhys_factor": 31.9, "classical_barrier_to_nonradiative_capture_eV": 0.28, "emission_peak_if_radiative_eV": 0.75, "emission_width_at_300_K_eV": 0.38}}, "structure": {"cell": {"a": 8.285, "b": 8.328, "c": 6.863, "beta": 124.58}, "sites": [["Na", "4e", 0, 0.1343, 0.25], ["Sb", "4e", 0, 0.6015, 0.25], ["S", "8f", 0.2213, 0.4114, 0.2407]], "relaxed_in": "r²SCAN", "starting_structure": "a measured one from the Crystallography Open Database"}, "ground_state": {"method": "r²SCAN", "program": "our DFT code", "energy_above_hull_meV_per_atom": 0, "magnetic_order": "none"}, "notes_on_the_results": {"notes": ["Charges from +2 to 0 were calculated, in a supercell of 48 atoms whose images lie 10.8 Å apart. There, at one mean-value k-point, away from Γ, VASP relaxed eight defect structures with PBEsol, and then, with r²SCAN, the best at each charge that the defect held. A relaxation stops, often at its first step in the second functional, once it is predicted to gain under 4 meV more in the first or 8 meV in the second, and that gain is counted. One that runs out of steps may have up to 50 meV left. The size correction (after Kumagai and Oba) uses a static permittivity of 9 to 54 by axis. Of two sites it is on the one that is lowest at a charge of +2, by 0.05 eV in PBEsol. Its other charges were started only there, and on another site its levels may differ.", "Aligned by the mean electrostatic potential, HSE06's valence-band top lies 0.24 eV below r²SCAN's, and its conduction-band bottom 0.16 eV above r²SCAN's, whose gap is 1.18 eV with the supercell's settings. These values leave out spin–orbit coupling, which narrows the ground state's gap by 0.05 eV. Unless it is said below, a deep level stays put while those edges move, so its depth changes by that edge's shift.", "The level (+2/0) takes more than one electron at once, but there the charge +1 lies 0.02 eV higher, so near that a negative U isn't shown.", "At a charge of +2, its 2 nearest Sb (at first 2.45 to 2.78 Å away) move by 0.2 to 0.5 Å outwards, and its 3 nearest Na (at first 2.92 to 2.97 Å away) move about 0.2 Å outwards. At a charge of 0, its 2 nearest Sb (at first 2.45 to 2.78 Å away) move about 0.3 Å inwards, and its 3 nearest Na (at first 2.92 to 2.97 Å away) move about 0.2 Å outwards.", "At a charge of +2 the defect can capture an electron from the conduction-band bottom, which frees 1.24 eV. The atoms then move, by 7.8 amu^½ Å in mass-weighted distance, and give 0.49 eV to phonons, so the emission peaks at 0.75 eV. Of that relaxation, 0.07 eV is the correction for the cell's size, mostly for the ions' polarisation beyond it. The motion and its forces are only those within the cell. By the forces that set off that motion, the phonons' mean energy is 15 meV, and so the Huang–Rhys factor is 32. That makes the band 0.21 eV wide at half its height in the cold, and 0.38 eV at 300 K. The two states' parabolas cross 0.28 eV up, which is the classical barrier to capture without light. Any error in HSE06's gap passes into these energies. This capture is at the level (+2/+1), 0.33 eV above the valence-band top and 1.24 eV below the conduction-band bottom. That isn't among the levels above, since the state at a charge of +1 misses being stable by 0.02 eV where it comes nearest. In that state, with one unpaired electron and 60% of the atoms' spin on one Sb, its 2 nearest Sb (at first 2.45 to 2.78 Å away) move by up to 0.1 Å outwards and 0.1 Å inwards, and its 3 nearest Na (at first 2.92 to 2.97 Å away) move about 0.2 Å outwards. Stiff modes rule the phonons' mean energy, so the Huang–Rhys factor is a lower bound. In our tests in GaN, this method's emission peaks were 0.15 to 0.9 eV too low.", "No run was made at a negative charge, since the search stops where PBEsol shows no level of the defect's own for more electrons, so such a state isn't ruled out.", "A separate search, for the crystal's doping limits, found this defect lower, with a formation energy at the valence-band top of 3.31 eV at a charge of −2. So which charges are stable isn't settled, nor is any level or energy that this undercuts. With the Fermi level at the conduction-band bottom, Sb on S's site and a distant vacancy of Sb together cost 1.7 eV less, so there this vacancy may turn into such a pair.", "These numbers aren't settled, and are only for information. The charges that came out stable are +2 and 0.", "The remaining notes are on the crystal's structure and ground state.", "The crystal's relaxation began in space group P-1 with 8 atoms in the primitive cell, and ended within 0.03 Å of the higher symmetry of space group C2/c."]}, "run_times": {"this_property": ["Our DFT code, r²SCAN single point, 2 runs (8 atoms): 5 s (4×4×4 k-mesh) and 21 s (240 k-points) on 4 vCPUs (Intel Xeon 6975P-C).", "Our DFT code, r²SCAN single point with band energies, 2 runs (8 atoms): 7 s (100 k-points, bands at 4 k-points) and 15 s (4×4×4 k-mesh, bands at 198 k-points) on 4 vCPUs (Intel Xeon 6975P-C).", "Our DFT code, HSE06 single point with band energies (8 atoms, 100 k-points, bands at 2 k-points): 1.7 min on 16 vCPUs (AMD EPYC).", "Our DFT code, r²SCAN DFPT Γ-point phonons, permittivity and Born charges with their ground state (8 atoms, 150 k-points, 448-point k-mesh for the density and further k-points of its own for the field's response): 2.0 min on 16 vCPUs (AMD EPYC).", "pydefect, finite-size charge corrections, 9 runs: 2 to 3 s each on 4 vCPUs (AMD EPYC), summing to 20 s.", "Its runs, timed or not, include those on the perfect crystal, and any on an element, but not those behind its hull of competing phases."]}}